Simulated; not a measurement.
{"formula": "Co2(SO4)3", "space_group": "P-1", "property": "effective masses", "method": {"name": "r²SCAN+U without spin–orbit coupling or phonons, as the bare bands' conductivity masses, averaged over each edge's carriers at 300 K", "program": "The DFT code and BoltzTraP2 26.3.1"}, "notes": ["A carrier's mass is the harmonic mean over directions.", "The distance to the next band is the least at one k-point, among the states within 0.1 eV of the edge.", "The moments are held in their order, which a real crystal may have lost at 300 K. Another order, even of nearly the same energy, can halve or double a heavy mass.", "Values are capped at 50 mₑ. A heavier mass is only rough, and the interpolation's noise can make it far too light.", "These masses can depend strongly on the U, and with the same U two codes differed by a quarter in one of our tests. Real carriers in such a crystal may hop as small polarons, which are left out.", "Coordinates of k are in the reciprocal axes of the conventional cell.", "The remaining notes are on the crystal's structure and ground state.", "In our tests on oxides, the gap in r²SCAN with a U missed measured ones by 0.5 eV on average, and was about as often too wide as too narrow.", "r²SCAN+U can choose the wrong magnetic order, or give one to a crystal that really has none.", "With a U, an order of the d orbitals can distort a crystal far more than it really does."], "caution": "Some of these results are doubtful; see the notes after them.", "values": {"electron_mass_mₑ": "over 50", "electron_masses_by_direction_mₑ": {"at 21° from [01−1]": "over 50", "at 19° from the normal to the bc plane": "over 50", "at 20° from b": "over 50"}, "electron_density_of_states_mass_mₑ": 16, "effective_density_of_conduction_states_at_300_K_per_cm3": 1.6e+21, "conduction_bottom_at": "zone-boundary point k = (0, 0, 0.5)", "distance_to_the_next_conduction_band_of_its_spin_eV": 0.1, "hole_mass_mₑ": 14, "hole_masses_by_direction_mₑ": {"at 9° from [11−1]": 9.4, "at 17° from c": 16, "at 10° from [1−10]": 23}, "hole_density_of_states_mass_mₑ": 12, "effective_density_of_valence_states_at_300_K_per_cm3": 1e+21, "valence_top_at": "zone-boundary point k = (0.5, 0.5, 0)", "distance_to_the_next_valence_band_of_its_spin_eV": 0.01}, "structure": {"cell": {"a": 8.097, "b": 8.165, "c": 8.714, "alpha": 62.54, "beta": 63.46, "gamma": 60.75}, "sites": [["Co", "2i", 0.1419, 0.1437, 0.0688], ["Co", "2i", 0.3524, 0.3517, 0.4528], ["S", "2i", 0.0373, 0.7463, 0.2518], ["S", "2i", 0.2463, 0.5506, 0.7441], ["S", "2i", 0.4641, 0.0337, 0.2488], ["O", "2i", 0.016, 0.7984, 0.0722], ["O", "2i", 0.1178, 0.7488, 0.7604], ["O", "2i", 0.1232, 0.8749, 0.2384], ["O", "2i", 0.1605, 0.2191, 0.6142], ["O", "2i", 0.1644, 0.5374, 0.3003], ["O", "2i", 0.1993, 0.3975, 0.9117], ["O", "2i", 0.221, 0.5392, 0.5916], ["O", "2i", 0.2657, 0.1268, 0.2198], ["O", "2i", 0.3839, 0.9801, 0.924], ["O", "2i", 0.4551, 0.5242, 0.7066], ["O", "2i", 0.4767, 0.8361, 0.3821], ["O", "2i", 0.4838, 0.1587, 0.3126]], "relaxed_in": "r²SCAN+U (U = 2.3 eV on Co)", "starting_structure": "a guess, made by putting other elements into another crystal's structure, and relaxing or resizing it with learned potentials"}, "ground_state": {"method": "r²SCAN+U", "program": "dft", "energy_above_hull_meV_per_atom": 29, "magnetic_order": "antiferromagnetic", "kind_of_order_is_decided_in_this_method": false}, "notes_on_the_results": {"notes": ["Electrons, whose edge lies at the zone-boundary point k = (0, 0, 0.5): 57 mₑ at 21° from [01−1], 82 at 19° from the normal to the bc plane and 140 at 20° from b, with a harmonic mean of 81. Their density-of-states mass, with all bands and valleys, is 15.6 mₑ. At the edge's own wavevector, the next band of its spin lies 0.18 eV higher. Among the states within 0.1 eV of the edge, that vertical distance falls to about 0.10 eV.", "HSE06 puts the valence top at Γ, so the holes' masses may differ from these.", "The gap of these bands, 1.28 eV, is well under HSE06's, 2.54, but HSE06 can overstate the gaps of such compounds, so either may be the nearer.", "The remaining notes are on the crystal's structure and ground state.", "The crystal's relaxation began in space group R-3 with 34 atoms in the primitive cell, and didn't keep that symmetry."], "on_the_method": {"known_error": "We have no test on magnets or on bands as narrow as its electrons' and holes', whose masses depend strongly on the functional and the U, and whose real carriers often hop as small polarons."}}, "run_times": {"this_property": ["r²SCAN+U single point with band energies, 4 runs (34 atoms, 120 k-points, spin-polarised): from 79 s (bands at 63 k-points) to 8.4 min (bands at 320 k-points) on 16 vCPUs, summing to 22 min.", "BoltzTraP2, band interpolation and Boltzmann transport (34 atoms, 26 bands, 319 irreducible k-points): 5 s on 4 vCPUs (AMD EPYC).", "Together these used 5.8 vCPU-hours."]}}